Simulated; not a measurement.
{"formula": "Cs4Bi2CdCl12", "space_group": "R-3m", "property": "phonon spectrum", "method": {"name": "harmonic phonons by finite displacements in r²SCAN+rVV10", "program": "The DFT code for the forces and phonopy 4.13 for the interpolation, with our own scripts for the force constants and sums", "known_error": "In our tests of r²SCAN on insulators without moments, the highest optical frequency at Γ, without any longitudinal shift, was typically 1.3% from the measured one (91 crystals) and the entropy at 298 K 1.2% (62), with nine in ten within about 6 and 4%, but one soft polar mode was 30% too low."}, "notes": ["The force constants are from frozen waves at 4 distinct wavevectors, on a superlattice that is at least 15 Å across.", "The LO–TO splitting is from Born charges and ε∞ found by perturbation theory with r²SCAN.", "The sums over the modes are given whether or not the crystal survives to each temperature, and leave out anharmonicity and thermal expansion.", "An instability between the calculated wavevectors could be missed, as could a weak one to a uniform strain.", "The Debye temperature is that of a Debye spectrum with the same mean frequency, and can lie far from the usual one, which rests on the sound waves.", "The dispersion's lines are in the reciprocal axes of the conventional cell, and run from Γ up to the wave that doubles the primitive cell. A point with * is interpolated, which is least sure for the lowest branches, and can make a real mode imaginary. At ζ = 0 the longitudinal modes have their shift for that direction.", "Wavevectors q are in the reciprocal axes of the conventional cell.", "The vibrations are calculated without spin–orbit coupling, which can shift them with such heavy atoms.", "The remaining notes are on the crystal's structure and ground state.", "Without spin–orbit coupling, the gap in r²SCAN+rVV10 of a compound of Pb, Bi or Po can be far wider than the real one, as it is in PbTe and Bi₂Te₃.", "With spin–orbit coupling a gap in r²SCAN+rVV10 is usually too narrow, so it needn't be nearer the real one than the gap without."], "caution": "Some of these results are doubtful; see the notes after them.", "values": {"has_imaginary_modes": null, "highest_frequency_cm-1": 297, "optical_frequencies_at_gamma_cm-1": [14, 14, 23, 34, 34, 40, 40, 41, 43, 46, 46, 46, 50, 50, 54, 56, 56, 59, 60, 60, 62, 69, 77, 78, 78, 78, 78, 90, 90, 95, 104, 104, 105, 106, 106, 113, 117, 117, 119, 119, 126, 131, 174, 174, 223, 223, 227, 249, 249, 262, 262, 280, 293, 297], "frequencies_at_zone_boundary_cm-1": {"q = (0, 0, 3/2)": [17, 17, 23, 23, 27, 27, 29, 31, 41, 43, 43, 44, 45, 46, 46, 48, 48, 48, 50, 52, 52, 58, 58, 68, 72, 73, 78, 78, 85, 85, 87, 87, 101, 101, 107, 111, 111, 113, 115, 115, 116, 119, 119, 128, 129, 177, 177, 218, 218, 256, 256, 258, 258, 272, 278, 295, 296], "q = (0, 1/2, 1)": [23, 31, 32, 34, 35, 39, 39, 39, 42, 42, 43, 47, 48, 49, 52, 54, 55, 56, 57, 58, 62, 64, 64, 72, 73, 79, 79, 81, 81, 82, 84, 87, 88, 101, 101, 104, 106, 109, 111, 115, 117, 118, 123, 127, 129, 175, 185, 222, 223, 228, 250, 262, 262, 275, 280, 288, 294], "q = (1/2, 0, 1/2)": [26, 29, 34, 34, 36, 37, 41, 42, 42, 43, 44, 46, 47, 49, 51, 52, 55, 56, 57, 60, 61, 66, 66, 68, 72, 76, 77, 78, 82, 84, 86, 87, 92, 100, 101, 105, 110, 110, 110, 111, 116, 119, 120, 125, 131, 178, 197, 218, 219, 231, 256, 257, 258, 279, 279, 288, 293]}, "dispersion_cm-1": {"(ζ, 0, 0)": {"ζ = 0": [0, 0, 0, 14, 14, 23, 35, 35, 40, 40, 41, 43, 46, 46, 46, 50, 53, 54, 56, 56, 59, 60, 61, 62, 69, 77, 78, 78, 78, 78, 90, 95, 104, 104, 104, 105, 106, 113, 114, 117, 117, 119, 119, 126, 131, 174, 174, 223, 227, 249, 249, 256, 262, 274, 280, 293, 297], "ζ = 3/4*": [20, 22, 22, 29, 33, 35, 39, 40, 41, 43, 44, 44, 45, 46, 47, 50, 50, 52, 54, 57, 57, 61, 63, 67, 71, 75, 78, 79, 85, 87, 87, 91, 98, 98, 100, 106, 108, 111, 112, 115, 117, 117, 122, 126, 129, 174, 197, 222, 223, 229, 249, 251, 262, 279, 282, 293, 294], "ζ = 3/2": [23, 31, 32, 34, 35, 39, 39, 39, 42, 42, 43, 47, 48, 49, 52, 54, 55, 56, 57, 58, 62, 64, 64, 72, 73, 79, 79, 81, 81, 82, 84, 87, 88, 101, 101, 104, 106, 109, 111, 115, 117, 118, 123, 127, 129, 175, 185, 222, 223, 228, 250, 262, 262, 275, 280, 288, 294]}, "(ζ, ζ, 0)": {"ζ = 0": [0, 0, 0, 14, 14, 23, 35, 35, 40, 40, 41, 43, 46, 46, 46, 50, 53, 54, 56, 56, 59, 60, 61, 62, 69, 77, 78, 78, 78, 78, 90, 95, 104, 104, 104, 105, 106, 113, 114, 117, 117, 119, 119, 126, 131, 174, 174, 223, 227, 249, 249, 256, 262, 274, 280, 293, 297], "ζ = 1/3*": [32, 34, 35, 38, 38, 39, 40, 40, 42, 45, 45, 47, 47, 48, 48, 52, 55, 55, 60, 60, 63, 65, 68, 71, 71, 75, 76, 79, 82, 84, 86, 91, 94, 98, 100, 102, 105, 108, 112, 115, 116, 122, 123, 126, 126, 184, 186, 221, 225, 226, 249, 256, 262, 279, 281, 289, 289], "ζ = 1/2": [23, 31, 32, 34, 35, 39, 39, 39, 42, 42, 43, 47, 48, 49, 52, 54, 55, 56, 57, 58, 62, 64, 64, 72, 73, 79, 79, 81, 81, 82, 84, 87, 88, 101, 101, 104, 106, 109, 111, 115, 117, 118, 123, 127, 129, 175, 185, 222, 223, 228, 250, 262, 262, 275, 280, 288, 294]}, "(0, 0, ζ)": {"ζ = 0": [0, 0, 0, 14, 14, 23, 35, 35, 40, 40, 41, 43, 46, 46, 46, 50, 50, 56, 56, 59, 60, 60, 60, 62, 69, 77, 78, 78, 78, 78, 90, 90, 104, 104, 104, 106, 106, 113, 115, 117, 117, 119, 119, 126, 132, 174, 174, 223, 223, 249, 249, 262, 262, 272, 280, 293, 297], "ζ = 3/4*": [10, 10, 19, 19, 19, 25, 31, 31, 41, 42, 42, 43, 46, 46, 46, 50, 50, 52, 53, 53, 56, 59, 59, 67, 68, 76, 78, 78, 81, 81, 89, 89, 102, 102, 106, 109, 109, 113, 115, 116, 116, 119, 119, 127, 131, 176, 176, 220, 220, 252, 252, 260, 260, 272, 279, 294, 297], "ζ = 3/2": [17, 17, 23, 23, 27, 27, 29, 31, 41, 43, 43, 44, 45, 46, 46, 48, 48, 48, 50, 52, 52, 58, 58, 68, 72, 73, 78, 78, 85, 85, 87, 87, 101, 101, 107, 111, 111, 113, 115, 115, 116, 119, 119, 128, 129, 177, 177, 218, 218, 256, 256, 258, 258, 272, 278, 295, 296]}}, "density_of_states": {"bin_width_cm-1": 20, "percent_of_modes": [1, 12, 22, 13, 11, 14, 6, 0, 1, 2, 1, 4, 4, 3, 5]}, "mean_frequency_cm-1": 108, "mean_frequency_by_element_cm-1": {"Cs": 45, "Bi": 92, "Cd": 113, "Cl": 131}, "debye_temperature_of_the_mean_frequency_K": 207, "widest_gap_cm-1": 42, "branch_groups": [{"branches": 45, "range_cm-1": [0, 132], "kinetic_energy_percent": {"Cl": 56, "Cs": 27, "Bi": 11}}, {"branches": 2, "range_cm-1": [174, 199], "kinetic_energy_percent": {"Cl": 90}}, {"branches": 6, "range_cm-1": [218, 263], "kinetic_energy_percent": {"Cl": 87}}, {"branches": 4, "range_cm-1": [272, 297], "kinetic_energy_percent": {"Cl": 93}}], "zero_point_energy_meV_per_atom": 20.1, "vibrational_free_energy_meV_per_atom": {"50 K": 18, "100 K": 9, "200 K": -24, "298 K": -68, "600 K": -246, "1000 K": -543}, "vibrational_entropy_J_per_K_mol_atoms": {"50 K": 11.1, "100 K": 23.1, "200 K": 38.2, "298 K": 47.6, "600 K": 64.8, "1000 K": 77.5}, "isochoric_heat_capacity_J_per_K_mol_atoms": {"50 K": 14.2, "100 K": 19.9, "200 K": 23.3, "298 K": 24.1, "600 K": 24.7, "1000 K": 24.9}, "isochoric_specific_heat_at_298_K_J_per_g_K": 0.308, "mean_on_site_force_constant_N_per_m": {"Cs": 18, "Bi": 164, "Cd": 101, "Cl": 50}, "rms_displacement_along_one_axis_at_298_K_Å": null, "rms_displacement_along_one_axis_at_0_K_Å": null, "rms_displacement_by_axis_at_298_K_Å": null}, "measured": ["Measured: highest zone-centre phonon 291 cm⁻¹ (powder, Raman)."], "structure": {"cell": {"a": 7.524, "c": 37.013}, "sites": [["Cs", "6c", 0, 0, 0.1258], ["Cs", "6c", 0, 0, 0.3765], ["Bi", "6c", 0, 0, 0.2454], ["Cd", "3a", 0, 0, 0], ["Cl", "18h", 0.1624, 0.8376, 0.9595], ["Cl", "18h", 0.166, 0.834, 0.2073]], "relaxed_in": "r²SCAN+rVV10", "starting_structure": "a calculated one from the Open Quantum Materials Database"}, "ground_state": {"method": "r²SCAN+rVV10", "program": "dft", "energy_above_hull_meV_per_atom": 0, "magnetic_order": "none"}, "notes_on_the_results": {"notes": ["The optical frequencies at Γ are without the shift of the longitudinal modes, which takes none above the highest.", "The zone's boundary is listed only where a wave doubles the cell. The softest mode there has 34% of its kinetic energy on Cs, 30% on Bi and 27% on Cl, and moves the atoms mostly perpendicular to c.", "A mode at Γ or on the zone's boundary is too soft, beside the calculation's noise, to be sure of its frequency or that it's real, so the displacements are unsettled and may be far off, and the sums at 50 to 200 K are less sure than the rest."]}, "run_times": {"this_property": ["r²SCAN+rVV10 single point (19 atoms, 32 k-points): 25 s on 4 vCPUs (AMD EPYC).", "r²SCAN+rVV10 single point, 62 runs: from 10 s (19 atoms, 32 k-points) to 51 s (38 atoms, 16 k-points) on 16 vCPUs, summing to 30 min.", "r²SCAN DFPT permittivity and Born charges with their ground state (19 atoms, 25 k-points, further k-points of its own for the field's response): 31 s on 16 vCPUs (AMD EPYC).", "phonopy, phonon spectrum and thermal properties from given force constants (19 atoms): 9 s on 4 vCPUs (Intel Xeon).", "phonopy, phonon density of states from given force constants (19 atoms): 4 s on 4 vCPUs (Intel Xeon).", "phonopy, phonon dispersion from given force constants (19 atoms): 2 s on 4 vCPUs (Intel Xeon).", "Together these used 8.1 vCPU-hours."]}}